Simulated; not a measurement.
{"formula": "Sc2S3", "space_group": "Fddd", "property": "point defect", "of": {"defect": "Mg on Sc's site", "site": ["Sc", "16g", 0.125, 0.125, 0.3775]}, "method": {"name": "DD-RSH-CAM supercell at one k-point, with the atoms held where r²SCAN left them after a search in PBEsol, and corrected for its size", "program": "VASP 6.6.1, with our DFT code for the band gap and the permittivities, and pydefect 0.10.1 for the correction", "known_error": "Four deep acceptors' levels were 0.4 to 1.2 eV deeper than measured."}, "notes": ["This Mg has no valence electron left to give once the defect's charge is −1, so at +1 the further holes are on the host's atoms, some of which may have formed a new bond. Only the nearest neighbours are listed, so longer bonds may be left out.", "The remaining notes are on the crystal's structure and ground state.", "The gap in r²SCAN is typically 20 to 30% too narrow, by our tests."], "caution": "Some of these results are doubtful; see the notes after them.", "structure": {"origin_choice": 2, "cell": {"a": 7.414, "b": 10.418, "c": 22.121}, "sites": [["Sc", "16g", 0.125, 0.125, 0.0414], ["Sc", "16g", 0.125, 0.125, 0.3775], ["S", "16e", 0.3654, 0.125, 0.125], ["S", "32h", 0.1166, 0.3702, 0.2056]], "relaxed_in": "r²SCAN", "starting_structure": "a calculated one from the Materials Project"}, "values": {"host_band_gap_eV": 2.37, "stable_charges": [1, -1], "further_charges_may_be_stable": true, "transition_levels": [{"charges": "+1/-1", "above_valence_band_eV": 0.15, "below_conduction_band_eV": 2.22}]}, "ground_state": {"method": "r²SCAN", "program": "our DFT code", "energy_above_hull_meV_per_atom": 0, "magnetic_order": "none"}, "notes_on_the_results": {"notes": ["Charges from +1 to −1 were calculated, in a supercell of 60 atoms whose images lie 10.4 Å apart. There, at one mean-value k-point, away from Γ, VASP relaxed eight defect structures with PBEsol, and then, with r²SCAN, the best at each charge that the defect held. A relaxation stops, often at its first step in the second functional, once it is predicted to gain under 4 meV more in the first or 8 meV in the second, and that gain is counted. One that runs out of steps may have up to 50 meV left. The size correction (after Kumagai and Oba) uses a static permittivity of 19 to 20 by axis. Of two sites it is on the one that is lowest at a charge of −1, by 0.10 eV in PBEsol. Its other charges were started only there, and on another site its levels may differ.", "VASP then ran DD-RSH-CAM on three of the defect's structures and on the perfect cell, with the atoms held. Those are the states that were stable in r²SCAN or might become so, and the hybrid hasn't tested any other charge. The valence-band top is the perfect cell's highest level, moved by r²SCAN's step from its k-point to the true top, and the gap of 2.4 eV is DD-RSH-CAM's by our DFT code. DD-RSH-CAM's share of exact exchange falls from 100% at short range to 14% at long range, which is the inverse of the crystal's electronic permittivity, and is half way between at 0.4 Å.", "As the Fermi level rises through the gap, the defect's charge goes from +1 to −1. (+1/−1) lies 0.15 eV above the valence-band top and 2.22 eV below the conduction-band bottom. It takes more than one electron at once (negative U), and there the charge 0 lies 0.13 eV higher by a hydrogen-like estimate.", "Counting from the valence-band top, the study from r²SCAN's energies, in HSE06's gap of 2.0 eV, has (0/−1) shallow, about 0.024 eV from the valence-band top by a hydrogen-like model.", "At a charge of −1, it has 6 S at 2.57 to 2.64 Å, where Sc had 6 S at 2.57 to 2.61 Å. At a charge of +1, it has 6 S at 2.40 to 2.72 Å, where Sc had 6 S at 2.57 to 2.61 Å, and lies 0.5 Å off the site, and 2 S atoms have moved 0.7 Å towards the defect's site.", "In DD-RSH-CAM some of the charge is in a band at a charge of 0, so that state is left out.", "These further numbers aren't settled. A state at a charge of 0 isn't counted, since some of the charge is in a band. If it is counted, then by DD-RSH-CAM's own states, at +1, 0 and −1, (+1/0) lies 0.09 eV above the valence-band top, and (0/−1) lies 0.21 eV above the valence-band top. The energy of so spread a hole depends on the cell. At its one k-point, the perfect crystal's highest filled level lies 0.16 eV below the valence-band top, and the hole gains up to 0.24 eV by exchange with itself.", "A charge of 0 came out stable in r²SCAN, and here its energy is only an estimate, so the level that skips it may be false."]}, "run_times": {"this_property": ["Our DFT code, r²SCAN DFPT permittivity and Born charges with their ground state (20 atoms, 48 k-points, further k-points of its own for the field's response): 58 s on 16 vCPUs (AMD EPYC).", "Our DFT code, RPA@r²SCAN dielectric matrix at one q-point with its ground state (20 atoms, 3 k-points, 1,782 empty bands, 150 eV screening cutoff): 56 s on 16 vCPUs (AMD EPYC).", "Our DFT code, DD-RSH-CAM single point (20 atoms, 48 k-points): 2.7 min on 32 vCPUs (AMD EPYC).", "Our DFT code, r²SCAN single point (20 atoms, 24 k-points): 10 s on 4 vCPUs (AMD EPYC).", "Our DFT code, HSE06 single point (20 atoms, 48 k-points): 1.7 min on 32 vCPUs (AMD EPYC).", "Our DFT code, r²SCAN single point with band energies (20 atoms, 63 k-points, bands at 4 k-points): 13 s on 4 vCPUs (AMD EPYC).", "Our DFT code, r²SCAN DFPT Γ-point phonons, permittivity and Born charges with their ground state (20 atoms, 48 k-points, further k-points of its own for the field's response): 70 s on 16 vCPUs (AMD EPYC).", "pydefect, finite-size charge corrections, 13 runs: 2 to 4 s each on 4 vCPUs (AMD EPYC), summing to 32 s.", "Its runs, timed or not, include those on the perfect crystal, and the semilocal search for the defect's structures."]}}